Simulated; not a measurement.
{"formula": "Ba6MgAl2", "space_group": "Immm", "property": "electric field gradients and quadrupole couplings", "method": {"name": "r²SCAN", "program": "dft", "known_error": "In our tests on 74 crystals, none a known magnet or with a U, 83 quadrupole couplings lay typically 10% from the measured ones, but small ones can be far off, and in four salts with nearly degenerate d orbitals Fe's Mössbauer splittings were mostly 1.6 to 3 times too large."}, "notes": ["The gradients are for atoms at rest. Vzz is the tensor's principal value of largest size. A coupling is the size of eQVzz/h, for the isotope's tabulated quadrupole moment Q (Stone, IAEA, INDC(NDS)-0833, 2021). A site's number counts its element's sites in the structure's order.", "The gradients are those of the magnetic state, whose order, uneven filling of the orbitals or slight distortion can give a site a gradient or an asymmetry that the structure's symmetry forbids. Where it makes a site's atoms differ, the largest is given. An NQR line leaves out the hyperfine field of that order, which would split it."], "caution": "The crystal's structure or ground state is in some doubt; see the notes after the results.", "structure": {"cell": {"a": 11.392, "b": 11.811, "c": 12.675}, "sites": [["Ba", "8l", 0, 0.2995, 0.3186], ["Ba", "8m", 0.2083, 0, 0.2358], ["Ba", "8n", 0.1852, 0.2797, 0], ["Mg", "2a", 0, 0, 0], ["Mg", "2c", 0.5, 0.5, 0], ["Al", "4e", 0.3805, 0, 0], ["Al", "4j", 0.5, 0, 0.3961]], "relaxed_in": "r²SCAN", "starting_structure": "a calculated one from the Alexandria database"}, "values": {"sites": {"Ba1": {"Vzz_1e21_V_per_m2": 8.23, "asymmetry": 0.39, "isotope": "137Ba", "quadrupole_coupling_size_MHz": 47.0, "highest_NQR_line_MHz": 24.1}, "Ba2": {"Vzz_1e21_V_per_m2": 6.91, "asymmetry": 0.4, "isotope": "137Ba", "quadrupole_coupling_size_MHz": 39.4, "highest_NQR_line_MHz": 20.2}, "Ba3": {"Vzz_1e21_V_per_m2": -11.3, "asymmetry": 0.09, "isotope": "137Ba", "quadrupole_coupling_size_MHz": 64.3, "highest_NQR_line_MHz": 32.2}, "Mg1": {"Vzz_1e21_V_per_m2": 1.73, "asymmetry": 0.31, "isotope": "25Mg", "quadrupole_coupling_size_MHz": 8.35, "highest_NQR_line_MHz": 2.46}, "Mg2": {"Vzz_1e21_V_per_m2": 0.22, "asymmetry": 0.65, "isotope": "25Mg", "quadrupole_coupling_size_MHz": 1.07, "highest_NQR_line_MHz": 0.3}, "Al1": {"Vzz_1e21_V_per_m2": -0.2, "asymmetry": 0.46, "Vzz_axis": "along c", "isotope": "27Al", "quadrupole_coupling_size_MHz": 0.701, "highest_NQR_line_MHz": 0.202}, "Al2": {"Vzz_1e21_V_per_m2": -2.09, "asymmetry": 0.32, "Vzz_axis": "along c (towards a neighbouring Al)", "isotope": "27Al", "quadrupole_coupling_size_MHz": 7.43, "highest_NQR_line_MHz": 2.18}}}, "ground_state": {"method": "r²SCAN", "program": "dft", "energy_above_hull_meV_per_atom": 49, "magnetic_order": "ferromagnetic"}, "notes_on_the_results": {"notes": ["By Löwdin's projections, Al1's p orbital along the axis of Vzz holds 0.77 electrons, and the two across it 0.79 each on average; Al2's p orbital along the axis of Vzz holds 0.83 electrons, and the two across it 0.77 each on average. These counts move charge from anions to cations, so they compare only between sites with like neighbours, and to about 0.03 electron. In our tests an imbalance of under 0.2 electron followed the gradient poorly.", "At Ba1, Ba2, Ba3, Mg1 and Mg2, a coarser mesh of k-points may change the gradient by up to a quarter, or by 0.04 × 10²¹ V/m² where it is small.", "The remaining notes are on the crystal's structure and ground state.", "DFT often gives a metal weak moments that the real one lacks, so this one's may not be real."]}, "run_times": {"this_property": ["r²SCAN single point with electric field gradients, 2 runs (18 atoms, spin-polarised): 2.3 min (108 k-points) and 2.5 min (6×6×6 k-mesh) on 16 vCPUs.", "r²SCAN single point (18 atoms, 108 k-points, spin-polarised): 2.0 min on 16 vCPUs (AMD EPYC).", "Together these used 1.8 vCPU-hours."]}}